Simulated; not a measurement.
{"formula": "Ca6NbO8", "space_group": "Fm-3m", "property": "dielectric response", "method": {"name": "PBEsol+U (U = 3.5 eV on Nb) perturbation theory, at 0 K, in its magnetic order and averaged over that order's domains", "program": "dft", "known_error": "In our tests of PBEsol on magnetic insulators, nearly all with a U, the electronic permittivity was typically 17% above the measured one (17 crystals, whose mean errors ran from 5 to 40%), and the static one typically 15% off, mostly too high, and at worst by about 43% (19, many measured at room temperature), but no tested crystal had a moment on a 4d or 5d metal."}, "notes": ["The indices and the reflectance, at normal incidence, hold well below the gap and above the vibrations, and the polarisability is by Clausius and Mossotti's relation.", "Tensors have x along a and y in the plane of a and b, and a Born tensor is that of the atom at its site's listed position, with a row for each direction of the field. An element's sites are numbered in the structure's order.", "The listed frequencies are harmonic, at Γ and transverse, with each degenerate set given once. Stability away from Γ wasn't calculated.", "The remaining notes are on the crystal's structure and ground state.", "r²SCAN can choose the wrong magnetic order, or give one to a crystal that really has none."], "caution": "Some of these results are doubtful; see the notes after them.", "structure": {"cell": {"a": 9.494}, "sites": [["Ca", "24d", 0, 0.25, 0.25], ["Nb", "4a", 0, 0, 0], ["O", "8c", 0.25, 0.25, 0.25], ["O", "24e", 0.2199, 0, 0]], "relaxed_in": "r²SCAN", "starting_structure": "a calculated one from the Alexandria database"}, "values": {"static_permittivity": 13.1, "electronic_permittivity": 3.86, "ionic_permittivity": 9.26, "refractive_index": 1.97, "principal_refractive_indices": [1.966, 1.966, 1.966], "birefringence": 0.0, "reflectance_below_the_gap": 0.106, "electronic_polarisability_Å3_per_formula_unit": 24.6, "static_permittivity_tensor": [[13.1, 0, 0], [0, 13.1, 0], [0, 0, 13.1]], "electronic_permittivity_tensor": [[3.86, 0, 0], [0, 3.86, 0], [0, 0, 3.86]], "born_charges_e": [{"site": "Ca", "mean": 2.38, "tensor": [[2.39, 0, 0], [0, 2.38, 0.79], [0, 0.79, 2.38]]}, {"site": "Nb", "mean": 3.94}, {"site": "O1", "mean": -2.3}, {"site": "O2", "mean": -2.27, "tensor": [[-2.75, 0, 0], [0, -2.03, 0], [0, 0, -2.03]]}], "infrared_active_frequencies_cm-1": [172, 268, 292, 321, 383, 442], "permittivity_that_each_adds": [0.12, 1.61, 5.48, 1.25, 0.07, 0.73], "other_optical_frequencies_cm-1": [123, 197, 204, 302, 308, 309, 387, 446, 456, 592], "highest_polar_longitudinal_frequency_cm-1": 583}, "ground_state": {"method": "r²SCAN", "program": "dft", "energy_above_hull_meV_per_atom": 53, "magnetic_order": "antiferromagnetic"}, "notes_on_the_results": {"notes": ["In r²SCAN the gap is under 0.3 eV, so the crystal was relaxed again in PBEsol+U, with a U of 3.5 eV on Nb. These results are for that crystal, and the structure that is given is the one from which it began. The new cell is 1.4% smaller, and its gap on the k-mesh is 1.02 eV.", "The least direct gap is only 1.47 eV in PBEsol+U, whose gaps are usually too narrow, so the electronic permittivity and the figures that grow with it may be too large. In our tests r²SCAN's ε∞ was 7% above measurement in GaAs, but 29% in Cu₂O, whose band edge has d states.", "Of the 9.26 that the ions add to the mean permittivity, 5.48 comes from the vibration at 292 cm⁻¹ (kinetic energy 62% Ca and 38% O), 1.61 from that at 268 cm⁻¹ (85% Ca and 15% O) and 1.25 from that at 321 cm⁻¹ (68% O and 30% Ca). The lowest vibration that adds 0.1 or more is at 172 cm⁻¹ (49% Nb and 43% Ca), and adds 0.12. The polar vibrations' mean frequency, weighted by what each adds and taken over inverse squares, is 294 cm⁻¹.", "The lowest optical vibration's kinetic energy is 97% Ca, and the highest one's 100% O.", "With so narrow a gap the electronic permittivity can be far off.", "The structure's symmetry forbids piezoelectricity.", "The remaining notes are on the crystal's structure and ground state.", "In its magnetic order, a distortion strains the crystal by up to 0.6% and shifts atoms by up to 0.06 Å, which is averaged out in the structure that is given.", "Without a U, the gap in r²SCAN of a compound with moments on an open d shell can be several times too narrow."]}, "run_times": {"this_property": ["PBEsol+U single point, 2 runs (30 atoms, 36 k-points, spin-polarised): 12 to 17 s each on 4 vCPUs (Intel Xeon).", "PBEsol+U single point (30 atoms, 96 k-points, spin-polarised): 12 s on 16 vCPUs (AMD EPYC).", "PBEsol+U search for the lowest filling of the orbitals (30 atoms, 8 k-points, spin-polarised, light settings): 1.8 min on 4 vCPUs (Intel Xeon).", "PBEsol+U relaxation (30 atoms, 36 k-points, spin-polarised, 7 steps): 16 s on 16 vCPUs (Intel Xeon).", "PBEsol+U single point with band energies, 2 runs (30 atoms, 96 k-points, spin-polarised): 24 s (bands at 33 k-points) and 48 s (bands at 13 k-points) on 16 vCPUs.", "PBEsol+U DFPT Γ-point phonons, permittivity and Born charges with their ground state (30 atoms, 64 k-points, further k-points of its own for the field's response, spin-polarised): 5.1 min on 16 vCPUs (AMD EPYC).", "Together these used 2.0 vCPU-hours."]}}